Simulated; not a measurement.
{"formula": "InTaO4", "space_group": "Pnc2", "property": "Pockels effect", "method": {"name": "r²SCAN perturbation theory for χ⁽²⁾, the Raman tensors, the Born charges and the vibrations at Γ, in a clamped cell at 0 K and at low optical frequency", "program": "The DFT code, with our own scripts for combining those by Veithen, Gonze and Ghosez's formula", "known_error": "In our tests on ten bulk crystals with gaps over 1.5 eV in r²SCAN, a main entry was typically 16% from the measured one and 0.6 to 1.3 times it, but three or four times off against films of AlN and GaN, and other entries were rougher."}, "notes": ["r is in Voigt's notation, with x, y and z along a, b and c. Symmetry gives the entries that aren't listed, and all change sign in the inverted crystal.", "Each largest value is over all polarisations of the light and directions of the field. The field's sense, which isn't given, is the one that makes r positive, and its parts' signs follow that.", "A field E changes the refractive index n by −n³rE/2.", "The values leave out spin–orbit coupling.", "The remaining notes are on the crystal's structure and ground state.", "In a wide-gap oxide of Ti, V, Nb, Ta, Mo or W, the gap in r²SCAN is typically 0 to 15% below the measured edge of absorption, by our tests."], "caution": "The crystal's structure or ground state is in some doubt; see the notes after the results.", "structure": {"cell": {"a": 5.237, "b": 4.804, "c": 5.774}, "sites": [["In", "2a", 0, 0, 0], ["Ta", "2b", 0.5, 0, 0.3624], ["O", "4c", 0.1922, 0.2095, 0.2879], ["O", "4c", 0.3483, 0.7409, 0.5689]], "relaxed_in": "r²SCAN", "starting_structure": "a calculated one from the Alexandria database"}, "values": {"largest_r_pm_per_V": 7.05, "largest_n3r_pm_per_V": 65.4, "largest_n3r_over_the_permittivity_along_the_field_pm_per_V": 4.06, "of_the_largest_r": {"light_polarised": "at θ = 25° from z and φ = 90° from x", "field": "at θ = 30° from z and φ = 90° from x", "electrons_part_pm_per_V": 0.54, "ions_part_pm_per_V": 6.51, "clamped_permittivity_along_the_field": 17.7, "vibrations_that_give_most": [{"frequency_cm-1": 296, "part_pm_per_V": 1.68, "kinetic_energy": "93% on O"}, {"frequency_cm-1": 251, "part_pm_per_V": 1.33, "kinetic_energy": "91% on O"}, {"frequency_cm-1": 460, "part_pm_per_V": 0.94, "kinetic_energy": "94% on O"}]}, "of_the_largest_n3r_over_the_permittivity": {"light_polarised": "along c", "field": "along c", "refractive_index": 2.084, "r_pm_per_V": 6.9, "electrons_part_pm_per_V": 0.49, "ions_part_pm_per_V": 6.41, "clamped_permittivity_along_the_field": 15.4, "vibrations_that_give_most": [{"frequency_cm-1": 296, "part_pm_per_V": 2.34, "kinetic_energy": "93% on O"}, {"frequency_cm-1": 251, "part_pm_per_V": 1.78, "kinetic_energy": "91% on O"}]}, "r_pm_per_V": {"r33": 6.9, "r42": 4.58, "r13": 2.81, "r23": 2.53, "r51": 1.93}, "electrons_parts_pm_per_V": {"r33": 0.49, "r42": 0.36, "r13": 0.29, "r23": 0.34, "r51": 0.32}, "ions_parts_pm_per_V": {"r33": 6.41, "r42": 4.22, "r13": 2.52, "r23": 2.19, "r51": 1.61}, "refractive_indices_for_light_polarised": {"along a": 2.162, "along b": 2.162, "along c": 2.084}}, "ground_state": {"method": "r²SCAN", "program": "dft", "energy_above_hull_meV_per_atom": 30, "magnetic_order": "none"}, "notes_on_the_results": {"notes": ["The electrons' response keeps r²SCAN's own gap, which is about 4.1 eV on its k-mesh, though a mesh can miss the band edges. The cell is clamped, as above its acoustic resonances, so the part that a piezoelectric strain adds is left out.", "The product n³r is largest for about the same light and field as r.", "The remaining notes are on the crystal's structure and ground state.", "The crystal lies 30 meV per atom above another structure of this formula, a measured one (COD 4329321) in space group P2/c."]}, "run_times": {"this_property": ["r²SCAN DFPT Raman tensors and χ⁽²⁾ with their ground state (12 atoms, 36 k-points, 4×4×4 k-mesh for the density and further k-points of its own for the field's response): 46 s on 16 vCPUs (Intel Xeon).", "r²SCAN DFPT Γ-point phonons, permittivity and Born charges with their ground state (12 atoms, 72 k-points, further k-points of its own for the field's response): 28 s on 16 vCPUs (AMD EPYC).", "Together these used 20 vCPU-minutes."]}}